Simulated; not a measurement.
{"formula": "Ca4Au3In", "space_group": "Pmmm", "property": "relaxed structure and formation energy", "method": {"name": "r²SCAN", "program": "dft", "known_error": "On alloys and other crystals with few anions or none in our tests, it missed measured formation enthalpies by 0.05 eV per atom and volumes by 1.5% on average. Its competing phases and elements may have used any of our builds. Put on one zero, their energies agreed within 0.13 meV per atom in nine of ten, but about one magnetic run in fifty ended in another state."}, "notes": ["A learned potential took the relaxation's first steps, and DFT finished it. No distortion of lower symmetry was looked for, except any that an order of spins or orbitals brings, so the crystal may be unstable against one.", "The values with spin–orbit coupling rest on a further run, with no atom moved. All the others leave it out.", "The hull is built from a list of measured and predicted phases of these elements, in the same method. Most of those were relaxed by a learned potential and then loosely by DFT, which in a few left the potential's cell as it was.", "In our tests the cohesive energies of 22 transition metals missed by 0.4 eV per atom on average, and a compound carries its elements' errors in proportion.", "The states at the Fermi level are averaged over about 0.1 eV.", "A label such as Ca1 counts that element's sites, in the structure's order.", "The formation energy is relative to fcc Ca, fcc Au and tetragonal In.", "Our list of phases has no other structure of this formula, so none was compared."], "values": {"formation_energy_eV_per_atom": -0.738, "energy_above_hull_meV_per_atom": 48, "cohesive_energy_eV_per_atom": 3.36, "band_gap_eV": 0.0, "states_at_fermi_level_per_eV_per_atom": 0.45, "unenhanced_sommerfeld_coefficient_mJ_per_K2_per_mol_of_atoms": 1.05, "density_g_per_cm3": 7.31, "volume_Å3_per_atom": 24.6, "magnetic_order": "none", "formation_energy_with_spin_orbit_eV_per_atom": -0.741, "band_gap_with_spin_orbit_eV": 0.0, "states_at_fermi_level_with_spin_orbit_per_eV_per_atom": 0.44, "dimensions_of_bonding": 3, "is_polar": false, "nearest_neighbours_Å": {"Ca–Au": 3.06, "Ca–In": 3.18}, "neighbours": {"Ca1": "8 Au (4 at 3.18 and 4 at 3.20 Å) and 6 Ca (4 at 3.59 and 2 at 3.64 Å)", "Ca2": "4 Au at 3.13 Å, 4 In at 3.18 Å and 2 Ca at 3.64 Å", "Ca3": "6 Au (2 at 3.06 and 4 at 3.19 Å), 2 In at 3.26 Å and 4 Ca (2 at 3.59 and 2 at 3.64 Å)", "Au1": "8 Ca (4 at 3.06 and 4 at 3.18 Å)", "Au2": "8 Ca (2 at 3.13, 4 at 3.19 and 2 at 3.20 Å), 2 In at 3.64 Å and 4 Au (2 at 3.64 and 2 at 3.71 Å)", "In": "8 Ca (4 at 3.18 and 4 at 3.26 Å), 4 Au at 3.64 Å and 2 In at 3.64 Å"}, "lowest_mixture_of_other_formulas": [{"formula": "CaAu", "space_group": "P2_1/m", "share_of_atoms": 0.75, "formation_energy_eV_per_atom": -0.853, "structure_is_by_analogy": true}, {"formula": "CaIn", "space_group": "I4/mmm", "share_of_atoms": 0.25, "formation_energy_eV_per_atom": -0.586, "structure_is_from": "the Materials Project"}], "energy_above_that_mixture_meV_per_atom": 48}, "structure": {"cell": {"a": 3.645, "b": 5.221, "c": 10.341}, "sites": [["Ca", "1a", 0, 0, 0], ["Ca", "1c", 0, 0, 0.5], ["Ca", "2r", 0, 0.5, 0.2381], ["Au", "1f", 0.5, 0.5, 0], ["Au", "2s", 0.5, 0, 0.2543], ["In", "1h", 0.5, 0.5, 0.5]], "relaxed_in": "r²SCAN", "before_relaxation": {"source": "a calculated one from the Alexandria database", "space_group": "Pmmm", "cell": {"a": 3.631, "b": 5.285, "c": 10.491}, "sites": [["Ca", "1a", 0, 0, 0], ["Ca", "1c", 0, 0, 0.5], ["Ca", "2r", 0, 0.5, 0.2368], ["Au", "1f", 0.5, 0.5, 0], ["Au", "2s", 0.5, 0, 0.2547], ["In", "1h", 0.5, 0.5, 0.5]]}}, "notes_on_the_results": {"notes": ["No lower state came from starting with parallel spins."]}, "run_times": {"relaxation_and_ground_state": ["The learned potential PET-MAD, first guess at the structure, which DFT may not use (8 atoms): 8 s on 4 vCPUs (AMD EPYC).", "r²SCAN single point, 5 runs (8 atoms): from 9 s (180 k-points, light settings) to 19 s (448 k-points) on 4 vCPUs (AMD EPYC), summing to 77 s.", "r²SCAN relaxation (8 atoms, 180 k-points, 4 steps): 9 s on 16 vCPUs (AMD EPYC).", "r²SCAN single point with band energies (8 atoms, 240 k-points, bands at 225 k-points): 10 s on 16 vCPUs (AMD EPYC).", "r²SCAN single point with density of states (8 atoms, 96 k-points, 768-point k-mesh for the density of states): 25 s on 4 vCPUs (AMD EPYC).", "r²SCAN+SOC single point with density of states (8 atoms, 96 k-points, 768-point k-mesh for the density of states): 38 s on 16 vCPUs (AMD EPYC).", "Together these used 23 vCPU-minutes."]}}